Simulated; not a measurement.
{"formula": "MnMo2F12", "space_group": "P-1", "property": "orbital make-up of the electronic states", "method": {"name": "r²SCAN+U+rVV10 (U = 1.7 eV on Mn and 2.7 eV on Mo), with Löwdin's projections of the states", "program": "our DFT code", "known_error": "In our tests on eleven compounds of Cr to Ni, VASP's U, which acts on other orbitals than our DFT code's, gave the d states 1 to 9 points more of the valence edge, in one made the lowest empty state another band's, and moved the d states' centre up by up to 0.4 eV and the anion's p down by up to 0.6 in the five where those were compared, while another choice of orbitals often changes a share by 10 to 60% of itself."}, "notes": ["Our DFT code projects the states on free atoms' orbitals, made orthogonal by Löwdin's method, and our own script averages over energy, so counts and shares are approximate.", "A shell's centre is the mean energy of the middle 80% of its filled states, over all its element's atoms, and its marks are the means around their 10% and 90% points. Its count includes its share of the bonds, so a formally empty shell has one too.", "What a shell has below the lowest energy that is counted, as in the 2s bands of N, O and F, is left out, so its count can be short.", "Energies are from the valence-band top, and states are counted down to −12 eV. A shell may have gaps between its marks, so its centre is a mean and needn't be a level. Weight in a distant band can pull a mark far out, and the centre too.", "The U lowers the filled states of the shell that it acts on and raises the empty ones, so these figures depend on its size.", "The shares of the highest filled and the lowest empty state are means over any states that are degenerate with them. Those within 0.3 eV can differ, since a flatter band nearby can outweigh that state.", "The rest of the states lies in shells that aren't named, such as most elements' outer s, or in no orbital, as between the atoms. Most metals' empty p shells aren't projected on, so their neighbours' counts and shares take in part of that weight.", "The remaining notes are on the crystal's structure and ground state.", "r²SCAN+U+rVV10 can choose the wrong magnetic order, or give one to a crystal that really has none."], "caution": "The crystal's structure or ground state is in some doubt; see the notes after the results.", "values": {"filled_shells": {"Mn 3d": {"electrons_per_atom": 5.1, "centre_eV": -1.75, "lower_mark_eV": -5.2, "upper_mark_eV": -0.3}, "Mo 4d": {"electrons_per_atom": 3.1, "centre_eV": -5.48, "lower_mark_eV": -7.0, "upper_mark_eV": -0.2}, "F 2p": {"electrons_per_atom": 5.5, "centre_eV": -4.51, "lower_mark_eV": -6.5, "upper_mark_eV": -3.2}}, "shares_within_0.3_eV_of_the_valence_band_top_percent": {"Mo 4d": 41, "F 2p": 40, "Mn 3d": 17, "the rest": 3}, "shares_within_0.3_eV_of_the_conduction_band_bottom_percent": {"Mo 4d": 67, "F 2p": 28, "Mn 3d": 1, "the rest": 5}, "shares_of_the_highest_filled_state_percent": {"Mo 4d": 41, "F 2p": 41, "Mn 3d": 15, "the rest": 3}, "shares_of_the_lowest_empty_state_percent": {"Mo 4d": 68, "F 2p": 27, "the rest": 5}}, "structure": {"cell": {"a": 5.006, "b": 5.494, "c": 8.649, "alpha": 73.32, "beta": 88.65, "gamma": 62.78}, "sites": [["Mn", "1a", 0, 0, 0], ["Mo", "2i", 0.2644, 0.5194, 0.7266], ["F", "2i", -0.004, 0.2519, 0.1397], ["F", "2i", 0.0818, 0.2653, 0.7956], ["F", "2i", 0.0311, 0.2779, 0.4456], ["F", "2i", 0.4559, 0.7269, 0.3755], ["F", "2i", 0.4767, 0.7188, 0.7161], ["F", "2i", 0.4706, 0.736, 0.0685]], "relaxed_in": "r²SCAN+U+rVV10 (U = 1.7 eV on Mn and 2.7 eV on Mo)", "starting_structure": "a calculated one from the Open Quantum Materials Database"}, "ground_state": {"method": "r²SCAN+U+rVV10", "program": "our DFT code", "energy_above_hull_meV_per_atom": 4, "magnetic_order": "antiferromagnetic", "kind_of_order_is_decided_in_this_method": false}, "notes_on_the_results": {"notes": ["The remaining notes are on the crystal's structure and ground state.", "The magnetic order is undecided, since the lowest states are too close to rank with confidence.", "The electrons with a U may settle in several states, and this is the lowest that a search found in this cell.", "The gap in r²SCAN+U+rVV10 may be too narrow, but a U on Mo or W can also open a gap in a crystal that is really a metal."]}, "run_times": {"this_property": ["Our DFT code, r²SCAN+U+rVV10 single point with density of states (30 atoms, 45 k-points, 462-point k-mesh for the density of states, spin-polarised): 3.5 min on 16 vCPUs (AMD EPYC)."]}}